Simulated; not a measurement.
{"formula": "SrRh2Bi2", "space_group": "P2_1/m", "property": "electric field gradients and quadrupole couplings", "method": {"name": "r²SCAN", "program": "dft", "known_error": "In our tests on 74 crystals, 83 quadrupole couplings of various elements lay typically 10% from the measured ones, and within 25% four times in five, though small ones can be far off."}, "notes": ["The gradients are for atoms at rest. Vzz is the tensor's principal value of largest size. A coupling is the size of eQVzz/h, for the isotope's tabulated quadrupole moment Q (Stone, IAEA, INDC(NDS)-0833, 2021, and for Bi arXiv:2503.19488). A site's number counts its element's sites in the structure's order. The gradients are calculated with harder PAW data than usual, which can change the gradients at elements other than Bi by about a tenth.", "Spin–orbit coupling is left out, which can move the gradients at and beside Bi. In our tests it moved some heavy elements' by next to nothing, and Bi's in Bi₂Se₃ by over half."], "caution": "Some of these results are doubtful; see the notes after them.", "values": {"sites": {"Sr": {"Vzz_1e21_V_per_m2": -2.33, "asymmetry": 0.72, "isotope": "87Sr", "quadrupole_coupling_size_MHz": 17.2, "highest_NQR_line_MHz": 2.74}, "Rh1": {"Vzz_1e21_V_per_m2": -2.02, "asymmetry": 0.66}, "Rh2": {"Vzz_1e21_V_per_m2": 3.2, "asymmetry": 0.69}, "Bi1": {"Vzz_1e21_V_per_m2": 17.5, "asymmetry": 0.23, "Vzz_axis": "towards a neighbouring Rh", "isotope": "209Bi", "quadrupole_coupling_size_MHz": 179, "highest_NQR_line_MHz": 29.7}, "Bi2": {"Vzz_1e21_V_per_m2": -35.1, "asymmetry": 0.12, "Vzz_axis": "along c", "isotope": "209Bi", "quadrupole_coupling_size_MHz": 358, "highest_NQR_line_MHz": 59.7}}}, "structure": {"cell": {"a": 4.863, "b": 4.756, "c": 10.468, "beta": 92.34}, "sites": [["Sr", "2e", 0.2378, 0.25, 0.2436], ["Rh", "2e", 0.2644, 0.25, 0.6254], ["Rh", "2e", 0.8109, 0.25, 0.004], ["Bi", "2e", 0.2899, 0.25, 0.8824], ["Bi", "2e", 0.7528, 0.25, 0.5027]], "relaxed_in": "r²SCAN", "starting_structure": "a calculated one from the Alexandria database"}, "ground_state": {"method": "r²SCAN", "program": "dft", "energy_above_hull_meV_per_atom": 11, "magnetic_order": "none"}, "notes_on_the_results": {"notes": ["By Löwdin's projections, Bi1's p orbital along the axis of Vzz holds 1.07 electrons, and the two across it 1.12 each on average; Bi2's p orbital along the axis of Vzz holds 1.23 electrons, and the two across it 1.01 each on average. These counts move charge from anions to cations, so they compare only between sites with like neighbours, and to about 0.03 electron. In our tests such counts followed large changes of a gradient, but not always those of about 10%.", "At Sr, Rh1 and Rh2, a coarser mesh of k-points may change the gradient by up to a quarter, or by 0.04 × 10²¹ V/m² where it is small.", "The remaining notes are on the crystal's structure and ground state.", "Learned potentials relaxed some other structures of this formula and put them higher, and DFT didn't calculate them, so one may still be lower."]}, "run_times": {"this_property": ["r²SCAN single point with electric field gradients, 2 runs (10 atoms, 800 eV cutoff): 54 s (756 k-points) and 1.9 min (1,690 k-points) on 16 vCPUs (AMD EPYC).", "r²SCAN single point (10 atoms, 360 k-points): 19 s on 16 vCPUs (AMD EPYC).", "Together these used 50 vCPU-minutes."]}}